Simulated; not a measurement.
{"formula": "PdCrF6", "space_group": "P-1", "property": "refractive index and optical absorption", "method": {"name": "r²SCAN+U by independent particles, moved to HSE06's gap, without excitons, local fields, phonons or spin–orbit coupling", "program": "dft", "known_error": "We have no test on magnets, and in our tests on 54 other crystals with direct gaps over 1.2 eV, it missed the refractive index measured below the gap by 3% on average."}, "notes": ["The onsets share the error of HSE06's gap. In our tests on 44 magnetic insulators of 3d metals, HSE06 missed the measured gap, mostly an edge of absorption, by 0.7 eV on average, and was usually too wide.", "The remaining notes are on the crystal's structure and ground state.", "r²SCAN+U can choose the wrong magnetic order, or give one to a crystal that really has none."], "caution": "Some of these results are doubtful; see the notes after them.", "values": {"refractive_index_at_long_wavelengths": 1.97, "electronic_permittivity": 3.89, "refractive_index_at_589_nm": 2.25, "refractive_index_at_589_nm_by_polarisation": {"nearly perpendicular to the ac plane": 2.04, "at 30° from a": 2.24, "at 31° from c": 2.44}, "birefringence_at_long_wavelengths": 0.15, "birefringence_at_589_nm": 0.402, "abbe_number": null, "onset_of_direct_absorption_at_1_per_μm_eV": 2.34, "onset_above_band_gap_eV": 0.04, "onset_of_direct_absorption_at_10_per_μm_eV": 2.49, "direct_absorption_at_589_nm_per_μm": 0, "efficiency_of_an_ideal_solar_cell_0.5_μm_thick_by_direct_absorption_percent": 15.5}, "structure": {"cell": {"a": 4.885, "b": 4.906, "c": 5.301, "alpha": 63.32, "beta": 89.68, "gamma": 61.19}, "sites": [["Pd", "1a", 0, 0, 0], ["Cr", "1f", 0.5, 0, 0.5], ["F", "2i", 0.1105, 0.1503, 0.253], ["F", "2i", 0.2517, 0.1565, 0.7422], ["F", "2i", 0.4269, 0.4607, 0.2674]], "relaxed_in": "r²SCAN+U (U = 1 eV on Cr)", "starting_structure": "a calculated one, made by putting other elements into a structure from the Materials Project or the Crystallography Open Database and relaxing it with the learned potential PET-OMat"}, "ground_state": {"method": "r²SCAN+U", "program": "dft", "energy_above_hull_meV_per_atom": 42, "magnetic_order": "antiferromagnetic"}, "notes_on_the_results": {"notes": ["Every transition is moved up by 1.51 eV, which makes the least direct gap 2.31 eV, as in HSE06. That is also its band gap.", "The transition across r²SCAN+U's least direct gap is forbidden or nearly so: its Kane energy 2|p|²/m is under 0.01 eV. No transition at that point up to 3.0 eV higher has a mean Kane energy of 1 eV.", "Some polarisation reaches 1 per μm at 2.32 eV, and at 2.95 eV all of them do, a spread of 0.62 eV. The first polarisation lies at 12° from c and the last nearly perpendicular to the ac plane, 83° apart.", "Up to 9 eV, the mean ε₂, smoothed, has 5 peaks, of which the lowest in energy and the most prominent are 3.5 at 2.7 eV, 4.1 at 3.6 eV, 2.5 at 5.9 eV and 3.5 at 7.9 eV.", "The mean index rises by 0.4238 from 656 to 486 nm, for an Abbe number of 3.0, which doesn't count, since the crystal absorbs at or near those wavelengths.", "Sunlight (AM1.5G) offers 8.9 mA/cm² above the band gap of 2.30 eV, of which a film 500 nm thick on a mirror, with no reflection at its front, absorbs 8.4. With only the radiative loss of a perfect absorber with that gap, a film's efficiency would be 15.5%. That is as uncertain as the absorption near the edge.", "The shift exceeds the gap that it corrects, so the strength of the absorption near the edge is uncertain. Where that absorption is strong, the index is uncertain too, even at long wavelengths. In a magnet one shift for all transitions is crude, and those within an ion's own shell, which colour many such crystals, are missing.", "The remaining notes are on the crystal's structure and ground state.", "The crystal has moments on Pd, which has no U, and in our tests on such compounds the gap in r²SCAN+U was typically a third of HSE06's."]}, "run_times": {"this_property": ["HSE06 single point with band energies (16 atoms, 48 k-points, bands at 5 k-points, spin-polarised): 54 s on 16 vCPUs (AMD EPYC).", "r²SCAN+U single point with independent-particle optics, 2 runs (16 atoms, 240 k-points, spin-polarised): 39 s (1 k-point for the optics, 41 empty bands) and 20 min (64 empty bands) on 16 vCPUs (AMD EPYC).", "Together these used 5.6 vCPU-hours."]}}